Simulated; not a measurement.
{"formula": "Rb3WF8", "space_group": "Cmc2_1", "property": "relaxed structure and formation energy", "method": {"name": "r²SCAN+U (U = 3 eV on W)", "program": "dft", "known_error": "On oxides and halides with a U in our tests, it missed measured formation enthalpies by 0.03 eV per atom and volumes by 1% on average. Its competing phases and elements may have used any of our builds. Put on one zero, their energies agreed within 0.13 meV per atom in nine of ten, but about one magnetic run in fifty ended in another state."}, "notes": ["A learned potential took the relaxation's first steps, and DFT finished it. No distortion of lower symmetry was looked for, except any that an order of spins or orbitals brings, so the crystal may be unstable against one.", "The values with spin–orbit coupling rest on a further run, with no atom moved and the spins started along c. All the others leave it out.", "The hull is built from a list of measured and predicted phases of these elements, in the same method. Most of those were relaxed by a learned potential and then loosely by DFT, which in a few left the potential's cell as it was.", "The energies of the metals with a U, and of O₂, F₂ and Cl₂, each have a shift that is fitted to measured formation enthalpies.", "In our tests on fluorides of Cr and Co, the method favoured the metal's higher valence by about 0.2 eV per metal atom, which bears on the energy above the hull.", "A label such as Rb1 counts that element's sites, in the structure's order.", "The formation energy is relative to bcc Rb, W's fitted energy and F₂'s fitted energy.", "The formation energy isn't corrected for spin–orbit coupling.", "The gap in r²SCAN+U may be too narrow, but a U on Mo or W can also open a gap in a crystal that is really a metal.", "The magnetic orders were compared without spin–orbit coupling, which is strong on W, and can change which is lowest.", "r²SCAN+U can choose the wrong magnetic order, or give one to a crystal that really has none.", "A U can give moments to a compound with one d electron that really has none, as it does the metal SrVO₃, and VO₂, whose ions really pair.", "With a U, an order of the d orbitals can distort a crystal far more than it really does."], "caution": "Some of these results are doubtful; see the notes after them.", "structure": {"cell": {"a": 8.601, "b": 14.736, "c": 6.546}, "sites": [["Rb", "4a", 0, 0.1573, 0], ["Rb", "8b", 0.2321, 0.078, 0.4962], ["W", "4a", 0, 0.3359, 0.5035], ["F", "4a", 0, 0.0003, 0.7421], ["F", "4a", 0, 0.2063, 0.4271], ["F", "4a", 0, 0.3388, 0.2055], ["F", "4a", 0, 0.44, 0.6883], ["F", "8b", 0.1453, 0.2831, 0.699], ["F", "8b", 0.1944, 0.3951, 0.4219]], "relaxed_in": "r²SCAN+U (U = 3 eV on W)", "before_relaxation": {"source": "a guess, made by putting other elements into another crystal's structure, and relaxing or resizing it with learned potentials", "space_group": "P6_3mc", "cell": {"a": 8.547, "c": 6.575}, "sites": [["Rb", "6c", 0.1561, 0.8439, 0], ["W", "2b", "1/3", "2/3", 0.4945], ["F", "2a", 0, 0, 0.2554], ["F", "2b", "1/3", "2/3", 0.7916], ["F", "6c", 0.2063, 0.7937, 0.5738], ["F", "6c", 0.4336, 0.5664, 0.303]]}}, "values": {"formation_energy_eV_per_atom": -3.002, "energy_above_hull_meV_per_atom": 0, "band_gap_eV": 2.03, "gap_is_direct": false, "least_direct_gap_eV": 2.06, "density_g_per_cm3": 4.74, "volume_Å3_per_atom": 17.29, "magnetic_order": "ferromagnetic", "kind_of_order_is_decided_in_this_method": false, "net_moment_μB_per_formula_unit": 1.0, "band_gap_with_spin_orbit_eV": 2.02, "dimensions_of_bonding": 3, "is_polar": true, "nearest_neighbours_Å": {"W–F": 1.95, "Rb–F": 2.79}, "neighbours": {"Rb1": "10 F (8 at 2.79 to 2.99 and 2 at 3.43 Å) [1 more F at 3.82 Å]", "Rb2": "10 F at 2.79 to 3.39 Å [1 more F at 3.83 Å]", "W": "7 F (4 at 1.95, 2 at 1.96 and 1 at 1.97 Å)", "F1": "6 Rb (3 at 2.81, 2 at 2.84 and 1 at 2.86 Å)", "F2, F3 and F6": "1 W at 1.95 to 1.97 Å and 3 Rb at 2.79 to 2.99 Å", "F4": "1 W at 1.95 Å and 4 Rb (2 at 3.07 and 2 at 3.32 Å)", "F5": "1 W at 1.95 Å and 4 Rb (2 at 2.98 to 3.01 and 2 at 3.39 to 3.43 Å)"}, "shortest_distances_of_other_pairs_Å": {"Rb–Rb": 3.99}, "lowest_mixture_of_other_formulas": [{"formula": "Rb2WF7", "space_group": "Pmmn", "share_of_atoms": 0.833, "formation_energy_eV_per_atom": -3.007, "structure_is_by_analogy": true}, {"formula": "RbF", "space_group": "Fm-3m", "share_of_atoms": 0.167, "formation_energy_eV_per_atom": -2.881, "structure_is_from": "the Materials Project"}], "energy_above_that_mixture_meV_per_atom": -16}, "notes_on_the_results": {"notes": ["The lowest orders that were compared lie within 1 meV per magnetic atom of each other, so in this method the crystal would order only below about 10 K, if at all, unless other pairs of spins couple more strongly.", "The crystal's relaxation began in space group P6_3mc with 24 atoms in the primitive cell, and didn't keep that symmetry.", "Another structure of this formula, one built by analogy with a form of K₃TaF₈, in space group P6_3mc, is level with the crystal, and has nearly the same volume.", "The magnetic order is undecided, since the lowest states are too close to rank with confidence.", "Occupations of the d shells' natural orbitals, out of 1 for each spin, with U = 3 eV on W: W, majority 0.98, 0.31, 0.30, 0.28, 0.24 and minority 0.29 × 2, 0.27, 0.22, 0.18.", "The electrons with a U may settle in several states, and this is the lowest that a search found in this cell. The orbitals with a U have less symmetry than the starting structure, and the atoms were free to follow.", "The band gap is indirect, from the zone-boundary point k = (0, 1, 0) to the zone-boundary point k = (0, 0, 0.5). Both edges of the gap belong to the majority spin. The least direct gap within one spin lies at the zone-boundary point k = (0, 1, 0). Here k is in the reciprocal axes of the conventional cell."]}, "run_times": {"relaxation_and_ground_state": ["The learned potential PET-MAD, first guess at the structure, which DFT may not use (24 atoms): 16 s on 4 vCPUs (AMD EPYC).", "r²SCAN+U single point (24 atoms, 36 k-points, spin-polarised): 2.5 min on 4 vCPUs (Intel Xeon).", "r²SCAN+U search for the lowest filling of the orbitals, 3 runs (24 atoms, spin-polarised, light settings): from 23 s (9 k-points) to 4.8 min (12 k-points) on 4 vCPUs (AMD EPYC), summing to 7.9 min.", "r²SCAN+U single point, 16 runs: from 13 s (24 atoms, 16 k-points, light settings) to 1.8 min (24 atoms, 36 k-points, spin-polarised) on 4 vCPUs, summing to 12 min.", "r²SCAN+U single point, 3 runs (48 atoms, spin-polarised, light settings): from 15 s (18 k-points) to 36 s (16 k-points) on 16 vCPUs, summing to 69 s.", "r²SCAN+U relaxation, 5 runs (24 atoms, spin-polarised): from 18 s (24 k-points, 5 steps) to 41 s (36 k-points, 7 steps) on 16 vCPUs, summing to 2.3 min.", "r²SCAN+U single point with band energies, 3 runs (24 atoms, spin-polarised): from 19 s (16 k-points, bands at 16 k-points) to 29 s (90 k-points, bands at 51 k-points) on 16 vCPUs (AMD EPYC), summing to 73 s.", "r²SCAN+U+SOC single point with band energies (24 atoms, 16 k-points, bands at 16 k-points): 30 s on 16 vCPUs (AMD EPYC).", "Together these used 2.9 vCPU-hours."]}}